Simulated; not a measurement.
{"formula": "Cs2SO4", "space_group": "Pnma", "property": "the cohesive energy", "method": {"name": "diffusion Monte Carlo on cohesion, starting from the crystal as relaxed in r²SCAN", "program": "QMCPACK 4.4.0; Quantum ESPRESSO 7.5", "as_run": ["QMCPACK calculated the energy by diffusion Monte Carlo, with the nodes of LDA's orbitals, for the structure that r²SCAN relaxed, and moved no atom."], "by_quantity": ["cohesive energy: diffusion Monte Carlo"], "in_general": "Fixed-node diffusion Monte Carlo on LDA's orbitals with ccECP pseudopotentials, extrapolated from two supercells and two time steps, without vibrations or spin–orbit coupling. In our tests this set-up missed twelve simple crystals' measurements without zero-point energy (Goldzak et al., 2022) by 0.05 eV per atom on average and 0.12 at most. r²SCAN's average was 0.06. This set-up missed some compounds of Ti or later groups' metals by up to 0.8. Quantum ESPRESSO gives the crystal's orbitals and size corrections, and QMCPACK its energy. The free atoms are QMCPACK's on PySCF's orbitals, or PySCF's alone for H, Li, Be, Na and Mg. Our own scripts extrapolate the energies.", "caveats": ["The error is that of the walks' statistics and of the extrapolation from two supercells to an endless crystal, with an allowance for the fixed nodes and the pseudopotentials. That allowance, 0.06 eV per atom, mostly cancels between two forms of one formula. But a run scatters by about 0.02, or about its statistical error where that is larger, and such scatter doesn't cancel."]}, "notes": ["QMCPACK calculated the energy by diffusion Monte Carlo, with the nodes of LDA's orbitals, for the structure that r²SCAN relaxed, and moved no atom.", "The error is that of the walks' statistics and of the extrapolation from two supercells to an endless crystal, with an allowance for the fixed nodes and the pseudopotentials. That allowance, 0.06 eV per atom, mostly cancels between two forms of one formula. But a run scatters by about 0.02, or about its statistical error where that is larger, and such scatter doesn't cancel. The statistical error is a chosen aim, which longer walks would lower."], "structure": {"cell": {"a": 8.279, "b": 6.259, "c": 10.961}, "sites": [["Cs", "4c", 0.0122, 0.25, 0.1983], ["Cs", "4c", 0.3263, 0.25, 0.9086], ["S", "4c", 0.2588, 0.25, 0.5828], ["O", "4c", 0.2027, 0.25, 0.4537], ["O", "4c", 0.4376, 0.25, 0.5881], ["O", "8d", 0.1949, 0.0561, 0.6449]], "relaxed_in": "r²SCAN", "starting_structure": "a measured one from the Crystallography Open Database"}, "values": {"cohesive_energy_by_diffusion_Monte_Carlo_in_eV_per_atom": 4.24, "correction_by_diffusion_Monte_Carlo_to_the_cohesive_energy_in_eV_per_atom": -0.04}, "notes_on_the_results": {"notes": ["Cohesive energy by diffusion Monte Carlo: 4.24 ± 0.07 eV per atom, from free atoms with the same pseudopotentials, without zero-point motion.", "r²SCAN itself gives 4.28 eV per atom, so the correction by diffusion Monte Carlo is −0.04 ± 0.07.", "The walks were in supercells of 28 and 84 atoms at a time step of 0.025 Ha⁻¹, and in the smaller at 0.05 too. Their cohesive energies were first corrected in LDA, by +0.021 and +0.000 eV per atom for their k-points, and by −0.212 and −0.071 for their size, after Kwee, Zhang and Krakauer (2008). The extrapolation to an endless crystal then changes the larger's by +0.012, and that to no time step by −0.059. The walks' statistics alone give an error of 0.022."], "on_the_method": {"uncertainty_of_the_calculation": {"cohesive energy": "0.07 eV per atom"}}}, "run_times": {"this_calculation": ["Quantum ESPRESSO, LDA ground states without and with the KZK finite-size correction (28 atoms, 32 k-points, 420 Ry cutoff): 40 min on 32 vCPUs (AMD EPYC)."]}}